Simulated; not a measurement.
{"formula": "YSi2", "space_group": "P6/mmm", "property": "dilute substitutional solute", "of": {"solute": "Sb"}, "method": {"name": "r²SCAN supercell, relaxed in a fixed cell and corrected for its strain", "program": "dft", "known_error": "In pure non-magnetic metals, plain r²SCAN missed 22 measured heats of solution by 0.13 eV on average and up to 0.5, 32 changes of volume by 0.6 Å³ and up to 3.8, with transition metals' the worst, and 18 bindings with a vacancy by 0.07 eV and up to 0.2, and all three heats at saturation were 0.3 to 0.7 eV too high; no compound was checked."}, "notes": ["One atom of Sb took the place of one of Si or Y in a supercell of 48 atoms that repeats every 10.7 Å, and the atoms were relaxed in the fixed cell. Each of two unlike sites was calculated.", "No site between the atoms was calculated. Each relaxation kept its starting symmetry, so a lower form with less would have been missed. Zero-point motion and the entropy of vibrations are left out.", "Only the kinds of vacancy beside the solute were calculated, and the host's commonest may be another.", "The remaining notes are on the crystal's structure and ground state.", "A real form can lie above another if it is made at high pressure or temperature. DFT can also misrank two forms, as r²SCAN puts rutile above anatase, and hcp Co above bcc."], "caution": "Some of these results are doubtful; see the notes after them.", "values": {"replaces": "Si", "heat_of_solution_from_its_element_eV": 1.08, "chemical_potential_of_the_replaced_atom_for_that_heat_from_its_element_eV": 0.0, "heat_of_solution_at_saturation_eV": 1.95, "change_of_volume_Å3_per_solute_atom": 22.0, "strongest_binding_with_a_neighbouring_vacancy_eV": 1.01, "that_vacancy_is_of": "Si"}, "structure": {"cell": {"a": 4.066, "c": 4.002}, "sites": [["Y", "1a", 0, 0, 0], ["Si", "2d", "1/3", "2/3", 0.5]], "relaxed_in": "r²SCAN", "starting_structure": "a calculated one from the Materials Project"}, "ground_state": {"method": "r²SCAN", "program": "dft", "energy_above_hull_meV_per_atom": 96, "magnetic_order": "none"}, "notes_on_the_results": {"notes": ["Its heat of solution on Si is 1.08 eV, counted from rhombohedral Sb (space group R-3m). That is for the growth of the host that favours the solute most, with a chemical potential, counted from the element at 0 K, of 0.00 eV for Si, in equilibrium with solid Y₃Si₅ from our own calculations. It would be 2.61 eV on Y, in the growth that favours each. At saturation the heat on Si is 1.95 eV, with chemical potentials, counted from the elements at 0 K, of −0.87 eV for Sb and 0.00 eV for Si, in equilibrium with elemental Si and solid YSb from the Materials Project. The higher that is, the less dissolves. The host lies 96 meV per atom above its competing phases, which set the chemical potentials. Its own atoms' are on average that much higher, and one element's may be several times that, which would shift the heats.", "Relaxing moves the nearest atoms: 3 Si by 0.08 to 0.34 Å outwards. By the cell's stress and the host's bulk modulus, each atom of Sb would swell the crystal by 22.0 Å³, or 115% of a mean atom's volume. For the fixed cell's strain, 0.10 eV has been taken off its energy there. For so large a misfit, larger cells changed the heats by up to 0.2 eV in our tests. No moment was put on the solute.", "Its binding energy with a vacancy of Si at 2.35 Å is 1.01 eV, so they attract. There the Sb, which is on Si, moves 0.88 Å towards the empty site, which is 37% of the way. That is counted from the solute and the vacancy in cells of their own, with every cell corrected for its strain.", "The remaining notes are on the crystal's structure and ground state.", "Another structure of this formula, one from the Materials Project in space group I4_1/amd, lies 17 meV per atom below the crystal."]}, "run_times": {"this_property": ["Choice of a supercell: 3 s on 16 vCPUs (AMD EPYC).", "r²SCAN single point, 3 runs (3 atoms, 3,072 k-points): 8 to 15 s each on 4 vCPUs (AMD EPYC), summing to 38 s.", "r²SCAN single point, 5 runs (192 k-points): from 58 s to 2.5 min (both of those: 48 atoms) on 16 vCPUs (AMD EPYC), summing to 8.9 min.", "r²SCAN relaxation in a fixed cell, 6 runs (16 k-points): from 21 s (47 atoms, 5 steps) to 37 s (47 atoms, 8 steps) on 16 vCPUs (AMD EPYC), summing to 2.7 min.", "r²SCAN relaxation in a fixed cell (48 atoms, 16 k-points, 4 steps): 3 s on one H100 GPU.", "r²SCAN relaxation in a fixed cell (48 atoms, 16 k-points, 7 steps): 83 s on 4 vCPUs (Intel Xeon 6975P-C).", "Together these used 3.2 vCPU-hours and 3 s of an H100.", "Its runs, timed or not, include those on the perfect crystal, but not any shared ones behind its elements' energies and its competing phases."]}}